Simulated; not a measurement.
{"formula": "Y2Pt2BiSb", "space_group": "Pm", "property": "Mössbauer parameters", "of": {"nucleus": "121Sb"}, "method": {"name": "r²SCAN", "program": "dft", "known_error": "In our tests its isomer shifts missed 16 measured ones by 0.5 mm/s on average, and its quadrupole couplings missed 83 measured ones of various elements, three of them Sb's, by 10% in the median."}, "notes": ["The parameters are for atoms at rest. Velocities are for the γ ray of 37.13 keV. The coupling is eQVzz, for the ground level's tabulated quadrupole moment Q of −543 mb (Stone, IAEA, INDC(NDS)-0833, 2021). A site's number counts its element's sites in the structure's order.", "The isomer shift is against InSb, from the density at the nucleus by a straight line that is fitted to the measured shifts of 16 sites. In our tests that line put InSb itself at +0.47 mm/s, and not at zero. How well it ranks similar crystals hasn't been tested.", "Spin–orbit coupling is left out, which can move the gradients at and beside Pt, Bi and Sb. In our tests it moved some heavy elements' by next to nothing, and Bi's in Bi₂Se₃ by over half.", "Where the asymmetry is near 1, the signs and Vzz's axis say little."], "caution": "The crystal's structure or ground state is in some doubt; see the notes after the results.", "structure": {"cell": {"a": 11.508, "b": 4.698, "c": 11.513, "beta": 109.47}, "sites": [["Y", "1a", 0, 0, 0], ["Y", "1a", 0.2483, 0, 0.7518], ["Y", "1a", 0.4967, 0, 0.4954], ["Y", "1a", 0.7517, 0, 0.2496], ["Y", "1b", 0.1245, 0.5, 0.373], ["Y", "1b", 0.3738, 0.5, 0.1229], ["Y", "1b", 0.6265, 0.5, 0.8764], ["Y", "1b", 0.8717, 0.5, 0.6237], ["Pt", "1a", 0.0013, 0, 0.2457], ["Pt", "1a", 0.2449, 0, 0.9998], ["Pt", "1a", 0.4994, 0, 0.7493], ["Pt", "1a", 0.7427, 0, 0.4934], ["Pt", "1b", 0.123, 0.5, 0.6302], ["Pt", "1b", 0.3728, 0.5, 0.3673], ["Pt", "1b", 0.6307, 0.5, 0.1298], ["Pt", "1b", 0.8791, 0.5, 0.8789], ["Bi", "1a", 0.5002, 0, 0.0003], ["Bi", "1a", 0.749, 0, 0.7487], ["Bi", "1a", 0.999, 0, 0.4995], ["Bi", "1b", 0.3735, 0.5, 0.6237], ["Sb", "1a", 0.249, 0, 0.2479], ["Sb", "1b", 0.1236, 0.5, 0.8749], ["Sb", "1b", 0.6234, 0.5, 0.3729], ["Sb", "1b", 0.8759, 0.5, 0.1249]], "relaxed_in": "r²SCAN", "starting_structure": "a calculated one from the Open Quantum Materials Database"}, "values": {"sites": {"Sb1": {"isomer_shift_mm_per_s": 1.43, "quadrupole_coupling_mm_per_s": 0.4, "Vzz_1e21_V_per_m2": -0.9, "asymmetry": 0.84, "Vzz_axis": "at 36° to its shortest bond (to Pt)"}, "Sb2": {"isomer_shift_mm_per_s": 1.43, "quadrupole_coupling_mm_per_s": 0.45, "Vzz_1e21_V_per_m2": -1.02, "asymmetry": 0.11, "Vzz_axis": "at 52° to its shortest bond (to Pt)"}, "Sb3": {"isomer_shift_mm_per_s": 1.43, "quadrupole_coupling_mm_per_s": 0.36, "Vzz_1e21_V_per_m2": -0.83, "asymmetry": 0.25, "Vzz_axis": "at 16° to its shortest bond (to Pt)"}, "Sb4": {"isomer_shift_mm_per_s": 1.4, "quadrupole_coupling_mm_per_s": 0.16, "Vzz_1e21_V_per_m2": -0.36, "asymmetry": 0.08, "Vzz_axis": "at 28° to its shortest bond (to Pt)"}}, "mean_isomer_shift_mm_per_s": 1.42}, "ground_state": {"method": "r²SCAN", "program": "dft", "energy_above_hull_meV_per_atom": 1, "magnetic_order": "none"}, "notes_on_the_results": {"notes": ["By Löwdin's projections, Sb1's valence shell holds 1.57 s and 3.70 p electrons, of which the p orbital along the axis of Vzz holds 1.24 electrons, and the two across it 1.23 each on average; Sb2's valence shell holds 1.57 s and 3.69 p electrons, of which the p orbital along the axis of Vzz holds 1.24 electrons, and the two across it 1.23 each on average; Sb3's valence shell holds 1.57 s and 3.69 p electrons, of which the p orbital along the axis of Vzz holds 1.24 electrons, and the two across it 1.23 each on average. These counts move charge from anions to cations, so they compare only between sites with like neighbours, and to about 0.03 electron. In our tests an imbalance of under 0.2 electron followed the gradient poorly. In a few test crystals an s electron was worth about −19 mm/s of shift, and a p electron +1.", "The remaining notes are on the crystal's structure and ground state.", "The ground state's bands, in r²SCAN, touch or overlap only slightly, and that functional can close a real gap."]}, "run_times": {"this_property": ["r²SCAN single point with electric field gradients, 2 runs (24 atoms): 62 s (168 k-points) and 2.5 min (330 k-points) on 16 vCPUs (Intel Xeon).", "r²SCAN single point (24 atoms, 168 k-points): 1.9 min on 16 vCPUs (Intel Xeon).", "Together these used 87 vCPU-minutes."]}}